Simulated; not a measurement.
{"formula": "LuNbO4", "space_group": "I4_1/a", "property": "point defect", "of": {"defect": "interstitial O"}, "method": {"name": "HSE06 supercell at one k-point, with the atoms held where r²SCAN left them after a search in PBEsol, and corrected for its size", "program": "VASP 6.6.1, with our DFT code for the band gap and the permittivities, and pydefect 0.10.1 for the correction"}, "notes": ["Charges from +2 to −2 were calculated, in a supercell of 60 atoms whose images lie 9.8 Å apart. There, at one mean-value k-point, away from Γ, VASP relaxed 16 defect structures with PBEsol, and then, with r²SCAN, the best at each charge that the defect held. A relaxation stops, often at its first step in the second functional, once it is predicted to gain under 4 meV more in the first or 8 meV in the second, and that gain is counted. One that runs out of steps may have up to 50 meV left. The size correction (after Kumagai and Oba) uses a static permittivity of 15 to 23 by axis.", "Only its likeliest places were calculated, so a lower one may have been missed. Only the nearest neighbours are listed, so longer bonds may be left out.", "In such a compound of Nb, HSE06's gap may be too wide as well as too narrow, and the levels' depths err with it.", "The remaining notes are on the crystal's structure and ground state.", "In a wide-gap oxide of Ti, V, Nb, Ta, Mo or W, the gap in r²SCAN is typically 0 to 15% below the measured edge of absorption, by our tests."], "caution": "Some of these results are doubtful; see the notes after them.", "values": {"host_band_gap_eV": 5.35, "stable_charges": [2, 0, -2], "transition_levels": [{"charges": "+2/0", "above_valence_band_eV": 0.93, "below_conduction_band_eV": 4.42}, {"charges": "0/-2", "above_valence_band_eV": 2.65, "below_conduction_band_eV": 2.7}]}, "structure": {"origin_choice": 2, "cell": {"a": 5.134, "c": 10.816}, "sites": [["Lu", "4a", 0, 0.25, 0.125], ["Nb", "4b", 0, 0.25, 0.625], ["O", "16f", 0.1828, 0.0024, 0.2845]], "relaxed_in": "r²SCAN", "starting_structure": "a guess, made by putting other elements into another crystal's structure, and relaxing or resizing it with learned potentials"}, "ground_state": {"method": "r²SCAN", "program": "our DFT code", "energy_above_hull_meV_per_atom": 0, "magnetic_order": "none"}, "notes_on_the_results": {"notes": ["VASP then ran HSE06 on five of the defect's structures and on the perfect cell, with the atoms held. Those are the states that were stable in r²SCAN or might become so, and the hybrid hasn't tested any other charge. The valence-band top is the perfect cell's highest level, moved by r²SCAN's step from its k-point to the true top, and the gap of 5.4 eV is HSE06's by our DFT code.", "As the Fermi level rises through the gap, the defect's charge goes from +2 to 0, then −2. (+2/0) lies 0.93 eV above the valence-band top and 4.42 eV below the conduction-band bottom. It takes more than one electron at once (negative U), and there the charge +1 lies 0.19 eV higher. (0/−2) lies 2.65 eV above the valence-band top and 2.70 eV below the conduction-band bottom. It takes more than one electron at once (negative U), and there the charge −1 lies 0.23 eV higher.", "Counting from the valence-band top, the study from r²SCAN's energies, in the same gap, has (+2/+1) at 0.80 eV; (+1/0) at 0.98 eV; (0/−2) at 2.55 eV.", "At a charge of −2, it has 2 Nb at 2.07 to 2.11 Å, 5 O at 2.32 to 2.52 Å and 2 Lu at 2.38 to 2.62 Å. At a charge of 0, it has 1 O at 1.49 Å. At a charge of +2, it has 2 O at 1.45 to 1.51 Å.", "At a charge of +1, HSE06 leaves a force of 1.6 eV/Å, net of any in the perfect cell, on an atom of a localised state that misses being stable by 0.19 eV, so that state might gain up to some tenths of an eV by relaxing.", "Another form of this crystal is 2 meV per atom lower, so this one may be unstable to a distortion that this supercell can't hold."], "on_the_method": {"known_error": "This sort of defect wasn't checked systematically, but donors' levels deeper than 0.1 eV were 0.3 eV from measured ones on average, and anion vacancies' 0.5 eV."}}, "run_times": {"this_property": ["Our DFT code, r²SCAN single point (12 atoms, 75 k-points): 7 s on 4 vCPUs (AMD EPYC).", "Our DFT code, HSE06 single point with band energies (12 atoms, 32 k-points, bands at 2 k-points): 26 s on 16 vCPUs (AMD EPYC).", "Our DFT code, r²SCAN single point with band energies (12 atoms, 128 k-points, bands at 4 k-points): 8 s on 4 vCPUs (AMD EPYC).", "Our DFT code, r²SCAN DFPT Γ-point phonons, permittivity and Born charges with their ground state (12 atoms, 75 k-points, further k-points of its own for the field's response): 24 s on 16 vCPUs (AMD EPYC).", "pydefect, finite-size charge corrections, 19 runs: 2 to 3 s each on 4 vCPUs (AMD EPYC), summing to 50 s.", "Its runs, timed or not, include those on the perfect crystal, and the semilocal search for the defect's structures."]}}